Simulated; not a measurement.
{"formula": "Ba(OH)2·H2O", "space_group": "Pmc2_1", "property": "relaxed structure and formation energy", "method": {"name": "r²SCAN+rVV10", "program": "dft", "known_error": "On layered crystals in our tests, it missed measured formation enthalpies by 0.08 eV per atom and volumes by 1.9% on average. Its competing phases and elements may have used any of our builds. Put on one zero, their energies agreed within 0.13 meV per atom in nine of ten, but about one magnetic run in fifty ended in another state."}, "notes": ["The hull is built from a list of measured and predicted phases of these elements, in the same method. Most of those were relaxed by a learned potential and then loosely by DFT, which in a few left the potential's cell as it was.", "The formation energy leaves out zero-point energy, which matters with so much hydrogen.", "A label such as O1 counts that element's sites, in the structure's order.", "A crystal with this formula and space group has been made, but this one began from another, predicted structure, and needn't have the same arrangement of atoms.", "The formation energy is relative to bcc Ba, O₂ molecules and H₂ molecules.", "The gap in r²SCAN+rVV10 is typically 20 to 30% too narrow, by our tests."], "values": {"formation_energy_eV_per_atom": -1.653, "energy_above_hull_meV_per_atom": 2, "cohesive_energy_eV_per_atom": 4.17, "band_gap_eV": 4.91, "gap_is_direct": true, "least_direct_gap_eV": 4.91, "density_g_per_cm3": 3.96, "volume_Å3_per_atom": 9.93, "magnetic_order": "none", "dimensions_of_bonding": 2, "is_polar": true, "nearest_neighbours_Å": {"O–H": 0.97, "Ba–O": 2.75}, "neighbours": {"Ba": "9 O at 2.75 to 3.15 Å [1 more O at 3.72 Å]", "O1": "2 H at 1.01 Å (104° apart) and 3 Ba (1 at 2.97, 1 at 2.99 and 1 at 3.15 Å)", "O2": "1 H at 0.97 Å and 4 Ba (2 at 2.75 and 2 at 2.78 Å)", "O3": "1 H at 0.97 Å and 2 Ba at 2.84 Å (Ba–O–Ba 89°)", "H1": "1 O at 0.97 Å, facing 1 O at 2.26 Å (O–H···O 124°)", "H2": "1 O at 0.97 Å, facing 1 O at 1.97 Å (O–H···O 173°)", "H3": "1 O at 1.01 Å, facing 1 O at 1.64 Å (O–H···O 175°)"}, "shortest_distances_of_other_pairs_Å": {"Ba–Ba": 3.83}, "lowest_mixture_of_other_formulas": [{"formula": "Ba(OH)2·3H2O", "space_group": "Pnma", "share_of_atoms": 0.583, "formation_energy_eV_per_atom": -1.419, "structure_is_from": "the Materials Project"}, {"formula": "Ba(OH)2", "space_group": "P2_1/c", "share_of_atoms": 0.417, "formation_energy_eV_per_atom": -1.986, "structure_is_from": "the Materials Project"}], "energy_above_that_mixture_meV_per_atom": 2}, "measured": ["Measured on Ba(OH)2(H2O) (phase not stated): density 3.743 g/cm³ (298 K).", "Measured on Ba(OH)2(H2O)1 (phase not stated): density 3.74 g/cm³.", "Measured on Ba(OH)2(H2O) (phase not stated): density 3.743 g/cm³ (powder, relative density).", "Measured on Ba(OH)2(H2O) (phase not stated): formation enthalpy -299 kcal/mol (298 K).", "Measured on Ba(OH)2(H2O) (phase not stated): formation enthalpy -299 kcal/mol, or -1.621 eV/atom (298 K)."], "structure": {"cell": {"a": 3.974, "b": 6.872, "c": 5.82}, "sites": [["Ba", "2a", 0, 0.1813, 0], ["O", "2a", 0, 0.2771, 0.5017], ["O", "2b", 0.5, 0.0128, 0.7416], ["O", "2b", 0.5, 0.4727, 0.9461], ["H", "2b", 0.5, 0.0965, 0.6082], ["H", "2b", 0.5, 0.4788, 0.7795], ["H", "4c", 0.1992, 0.3662, 0.4844]], "relaxed_in": "r²SCAN+rVV10", "before_relaxation": {"source": "a calculated one from the Alexandria database", "space_group": "Pmc2_1", "cell": {"a": 3.969, "b": 7.582, "c": 5.727}, "sites": [["Ba", "2a", 0, 0.1872, 0], ["O", "2a", 0, 0.3065, 0.4989], ["O", "2b", 0.5, 0.0177, 0.7369], ["O", "2b", 0.5, 0.4557, 0.9654], ["H", "2b", 0.5, 0.0845, 0.5909], ["H", "2b", 0.5, 0.4713, 0.795], ["H", "4c", 0.1993, 0.3904, 0.4929]]}}, "notes_on_the_results": {"notes": ["DFT reaches this structure both by itself and after a learned potential has taken the relaxation's first steps. No distortion of lower symmetry was looked for, except any that an order of spins or orbitals brings, so the crystal may be unstable against one.", "Through its 9 O, Ba shares faces with 4 Ba, and corners with 6 Ba.", "The strongest bonds, judged by their lengths, form layers, and the shortest contact between those is O–H at 1.64 Å. Between atoms other than H it is O–O at 2.65 Å.", "Another structure of this formula, one from the Materials Project in space group P-1, lies 3 meV per atom below the crystal, which counts as a tie, and its volume is about 3% larger.", "No moments survive from a start with parallel spins.", "The band gap is direct, at Γ."]}, "run_times": {"relaxation_and_ground_state": ["The learned potential PET-MAD, first guess at the structure, which DFT may not use (16 atoms): 13 s on 4 vCPUs (Intel Xeon).", "r²SCAN+rVV10 single point, 2 runs (16 atoms, spin-polarised): 15 s (60 k-points) and 16 s (48 k-points) on 4 vCPUs (Intel Xeon).", "r²SCAN+rVV10 relaxation, 2 runs (16 atoms): 10 s (224 k-points, 2 steps) and 16 s (60 k-points, 10 steps) on 16 vCPUs (Intel Xeon).", "r²SCAN+rVV10 relaxation, 2 runs (16 atoms): 16 s (54 k-points, 6 steps) and 17 s (36 k-points, 8 steps) on 4 vCPUs (Intel Xeon).", "r²SCAN+rVV10 single point with band energies (16 atoms, 60 k-points, bands at 87 k-points): 10 s on 16 vCPUs (Intel Xeon).", "r²SCAN+rVV10 single point with band energies (16 atoms, 60 k-points, bands at 4 k-points): 10 s on 4 vCPUs (Intel Xeon).", "Together these used 15 vCPU-minutes."]}}